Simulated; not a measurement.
{"series": "Crystals of M(C13H20N2O2)Cl (C13H20N2O2 is CC([O-])=CC(C)=NCCCN=C(C)C=C(C)[O-])", "what_changes": "the metal M, or the crystal's form", "about": "These values are gathered from the members' own records, and the series may have further members that aren't given here. A pair of members is compared in the methods that have both. The methods disagree on it if two put it in opposite orders, each by more than any stated margin, and it's otherwise too close to tell if one is within that margin. Signs are counted likewise. A percentage is null where the mean size is within the margin. Agreement between methods doesn't show that they're right.", "quantities": [{"quantity": "the static energy of sublimation, in kJ/mol", "methods_and_checks": ["Plane-wave PAW DFT in VASP 6.6.1, at 520 eV, without spin–orbit coupling. rev-vdW-DF2 relaxed the crystal, with its cell and in its starting symmetry unless a mode at Γ proved clearly unstable, and the free molecule. r²SCAN-D4, r²SCAN+rVV10 and, in all but the dearest crystals, PBE0-D4 are single points on those structures. The compound is taken to stay this crystal and to evaporate whole: melting, other crystal forms, the loss of a ligand and decomposition weren't calculated, so a value doesn't show that it can be sublimed. In a check against measurements, rev-vdW-DF2 met our marks for enthalpies and temperatures, but missed our mark for changes between like compounds. They're mostly halides, carbonyls, cyclopentadienyls and β-diketonates, with no amide or alkoxide. Some vibrations, single points and gases' shapes were redone after its first scores. On 69 measured crystals the enthalpy's mean error was 13% in rev-vdW-DF2, 13% in r²SCAN-D4, 19% in r²SCAN+rVV10 and 11% in PBE0-D4, with biases of +8%, +3%, +17% and +3%. Part of that is the measurements', as two of one compound differ by 13% on average, in the 39 that have several. In rev-vdW-DF2 the change between 92 like pairs was off by 14 kJ/mol (81% of its mean size), with the right sign in 40 of the 53 changes of 10 kJ/mol or more. On 29, the kelvins at which a measured pressure is reached were off by 8%, 12%, 8% and 12%, in that order of methods, and the pressures by a mean 1.0, 1.6, 1.0 and 1.7 powers of ten. For the 16 metal-organics, hypothetical packings included, log10 of the calculated pressure over the measured one averaged +1.2, +1.9, +0.1 and +2.4, and 9 M(acac)3's entropies of sublimation were 12 to 20% too high, which r²SCAN+rVV10's high enthalpies offset. Hypothetical packings were off by 24% in 25 enthalpies and 15% in 6 temperatures, in rev-vdW-DF2. The worst temperature, ZrBr4's, was off by -44%."], "members": [{"member": "Ga(C13H20N2O2)Cl in P-1, COD 4329387", "rev-vdW-DF2": 154.5, "r²SCAN-D4": 145.7, "r²SCAN+rVV10": 160.1, "PBE0-D4": 144.8}, {"member": "In(C13H20N2O2)Cl in P-1, COD 4329388", "rev-vdW-DF2": 154.0, "r²SCAN-D4": 144.7, "r²SCAN+rVV10": 160.4, "PBE0-D4": 142.8}], "agreement": {"margin": 2.0, "all methods": {"on_each_member's_sign": {"agree": 2, "disagree": 0}, "on_each_pair's_order": {"agree": 0, "disagree": 0, "too_close_to_tell": 1}}, "r²SCAN-D4 against rev-vdW-DF2": {"on_each_member's_sign": {"agree": 2, "disagree": 0}, "on_each_pair's_order": {"agree": 0, "disagree": 0, "too_close_to_tell": 1}, "mean_difference": -9.05, "mean_absolute_difference_as_percent_of_the_mean_size": 5.9, "mean_absolute_difference_in_changes_between_members_as_percent_of_their_mean_size": null}, "r²SCAN+rVV10 against rev-vdW-DF2": {"on_each_member's_sign": {"agree": 2, "disagree": 0}, "on_each_pair's_order": {"agree": 0, "disagree": 0, "too_close_to_tell": 1}, "mean_difference": 6.0, "mean_absolute_difference_as_percent_of_the_mean_size": 3.9, "mean_absolute_difference_in_changes_between_members_as_percent_of_their_mean_size": null}, "PBE0-D4 against rev-vdW-DF2": {"on_each_member's_sign": {"agree": 2, "disagree": 0}, "on_each_pair's_order": {"agree": 0, "disagree": 0, "too_close_to_tell": 1}, "mean_difference": -10.4, "mean_absolute_difference_as_percent_of_the_mean_size": 6.8, "mean_absolute_difference_in_changes_between_members_as_percent_of_their_mean_size": null}}}]}